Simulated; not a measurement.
{"formula": "Mg6Ga2N", "space_group": "Fm-3m", "property": "surface energy and work function", "of": {"face": "(1 1 0)", "termination": "half a plane of Mg, with Mg2Ga2N at 1.49 Å beneath it as cut"}, "method": {"name": "r²SCAN on a slab", "program": "dft", "known_error": "In our r²SCAN tests, work functions were 0.2 eV too low on average and up to 0.7 (37 faces of 16 crystals), and five elements' mean surface energies within 21% of measurement; compounds' are untested."}, "notes": ["The surface stress is rough: in our test on one face of a metal, it went from 0.8 to 1.9 N/m with the mesh and the thickness.", "The cut leaves half of one plane on each side, and a face that ends in a whole plane can have very different values.", "The cut breaks 23.1 Mg–Ga (3.03 Å) bonds per nm², for the two new faces together.", "The slab is bare and stoichiometric. A learned potential (PET-OMat) chose its cut and starting positions, from which r²SCAN relaxed it. A reconstruction may have been missed, and no other thickness was tried."], "values": {"surface_energy_J_per_m2": 0.99, "work_function_eV": 3.58, "tensile_surface_stress_averaged_over_directions_N_per_m": 0.6, "outer_atoms_move_out_from_slab_middle_A": {"Mg": -0.2}}, "structure": {"cell": {"a": 8.575}, "sites": [["Mg", "24e", 0.2463, 0, 0], ["Ga", "8c", 0.25, 0.25, 0.25], ["N", "4a", 0, 0, 0]], "relaxed_in": "r²SCAN", "starting_structure": "a guess, made by putting other elements into a known structure and scaling its cell", "slab": {"atoms": 36, "thickness_A": 12.1, "surface_cell": {"a": 6.06, "b": 8.57, "gamma": 90.0}}}, "ground_state": {"method": "r²SCAN", "program": "dft", "energy_above_hull_meV_per_atom": 56, "magnetic_order": "none"}, "run_times": {"this_property": ["The learned potential PET-OMat, first guess at the structure, which DFT may not use (9 atoms): 7 s on 4 vCPUs (Intel Xeon).", "The learned potential PET-OMat, screening and relaxations of candidate slabs, 3 runs (at most 112 atoms): from 25 s (1 face) to 93 s (7 faces) on 16 vCPUs, summing to 2.8 min.", "r²SCAN relaxation in a fixed cell, 3 runs (cell with vacuum): from 14 s (27 atoms, 36 k-points, 3 steps) to 37 s (36 atoms, 30 k-points, 4 steps) on 16 vCPUs (AMD EPYC), summing to 70 s.", "r²SCAN single point, 3 runs (cell with vacuum): from 13 s (27 atoms, 81 k-points) to 36 s (36 atoms, 63 k-points) on 16 vCPUs (AMD EPYC), summing to 67 s.", "r²SCAN single point, 3 runs (9 atoms): from 41 s (1,134 k-points) to 96 s (1,386 k-points) on 4 vCPUs (AMD EPYC), summing to 3.1 min.", "Together these used 94 vCPU-minutes.", "These runs were for 3 cuts of its faces together."]}}